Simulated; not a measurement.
{"material": "amorphous Ge₃₈S₃₆Te₂₆", "family": "selector and phase-change alloys", "design": {"base": "Ge", "second": "Te", "second_percent": 26, "third": "S", "third_percent": 36, "fourth": null, "fourth_percent": 0}, "nominal_atomic_percent": {"Ge": 38.0, "S": 36.0, "Te": 26.0}, "method": "One cell of this glass, which learned potentials quenched from the melt and DFT then relaxed. One cell's values scatter about the glass's. The melts were cooled under a load, which was chosen to bring six trial glasses near their measured densities. So fast a quench leaves more disorder than a real glass has, and the composition may really crystallise or unmix. VASP then calculated the cells in r²SCAN+rVV10 at one k-point, without spin. A cell counts as relaxed if no force is over 0.15 eV/Å. A learned potential proposes how the ions follow a strain or a field, and directions in which it slides are pinned. That can leave one cell's modulus a fifth too high. The moduli are Voigt's averages, an upper bound. Neighbours are counted within 0.4 Å of the sum of their covalent radii but not across four-membered rings, and their means are over the atoms. The mean bond length averages each kind of bond's median. The formation energy is from the elements' crystals and molecules, whose runs had their own cutoff and k-meshes, with no correction. The electrons' responses are plain r²SCAN's. The spectrum is of independent electrons on a finer mesh, with the empty bands raised by HSE06's shift. Tauc's line is fitted where α is 100,000 to 400,000 per cm. The index is at 1550 nm, from that spectrum alone. The index leaves out the defects' absorption, below the Tauc gap or under 0.25 eV in r²SCAN. A nearly gapless cell's index can be a fifth from the others'.", "check_against_measurements": {"summary": "Against measurements on chalcogenide films and glasses, this method's mean error, and its root-mean-square error in a change, were: density 3% low and 4% (32 cases, and 1 with no value); Young's modulus 14% low and 20% (32 cases); index 7% high and 11% (18 cases); dielectric constant κ 4% high and 24% (8 cases, and 2 with no value); Tauc gap 22% low and 29% (27 cases). Over amorphous materials of all sorts, they were 1% high and 2% for 50 bond lengths, and 1% high and 13% for 53 coordination numbers. Between like materials the Tauc gap did no better than predicting no change. There were too few cases to judge dielectric constant κ. No formation energy or thermal conductivity was compared.", "properties": {"density": {"bar": "met", "least_change_taken_as_resolved": "10%"}, "Young's modulus": {"bar": "missed, with an error in a change of 20%, against a bar of 13% and 44% for predicting no change", "least_change_taken_as_resolved": "22%"}, "refractive index": {"bar": "missed, with an error in a change of 11%, against a bar of 3.5% and 22% for predicting no change", "least_change_taken_as_resolved": "13%"}, "mean bond length": {"bar": "missed, with an error in a change of 2.7% among films, against a bar of 2% and 22% for predicting no change", "least_change_taken_as_resolved": "4%"}, "mean coordination number": {"bar": "missed, with an error in a change of 13% (15% among films), against a bar of 10% and 69% for predicting no change", "least_change_taken_as_resolved": "17%"}}, "failed": {"Tauc gap, between like materials": "an error in a change of 29%, against a bar of 9% and 24% for predicting no change"}}, "atoms_in_the_cell": {"Ge": 38, "S": 36, "Te": 26}, "density_g_per_cm3": 4.132, "youngs_modulus_gpa": 21.035, "mean_coordination": 2.76, "mean_bond_length_angstrom": 2.428, "formation_energy_ev_per_atom": -0.132, "refractive_index": 3.076, "bulk_modulus_gpa": 18.794, "shear_modulus_gpa": 8.007, "hse06_gap_between_levels_at_gamma_ev": 1.122, "failures": ["It gave no response to a field. Its ε∞ was very uneven or far too large, as a level in the gap can make it, and is left out."], "structure_from_the_learned_potential": {"cubic_cell_side_angstrom": 14.243, "positions_angstrom": {"Ge": [[7.588, 0.598, 8.383], [4.307, 3.125, 2.248], [2.859, 12.759, 5.558], [0.364, 6.83, 12.506], [6.404, 11.058, 8.389], [14.076, 6.013, 4.492], [9.096, 2.147, 12.828], [3.486, 0.614, 0.234], [9.251, 3.569, 3.127], [3.858, 1.612, 7.336], [1.451, 8.537, 2.855], [1.5, 4.563, 7.145], [12.143, 13.851, 0.759], [14.117, 3.142, 13.578], [1.183, 0.156, 11.941], [1.63, 10.09, 13.029], [10.785, 1.36, 4.086], [13.005, 7.166, 1.279], [6.948, 3.043, 10.763], [0.145, 11.768, 8.25], [6.176, 5.323, 1.698], [11.532, 5.483, 12.793], [8.711, 12.628, 11.38], [8.728, 8.865, 9.81], [1.681, 0.95, 1.874], [10.567, 12.459, 4.67], [6.402, 8.991, 3.679], [9.372, 11.363, 2.749], [1.465, 7.106, 7.197], [2.765, 7.896, 10.414], [9.067, 12.667, 13.886], [9.679, 3.206, 6.774], [3.202, 8.675, 6.131], [9.476, 5.55, 9.578], [1.632, 1.021, 8.211], [11.094, 12.481, 8.303], [3.491, 11.56, 1.887], [6.097, 6.314, 10.404]], "S": [[12.296, 6.18, 3.142], [11.846, 3.763, 14.087], [11.963, 13.863, 3.337], [4.46, 7.263, 9.129], [13.909, 1.653, 1.27], [11.44, 3.1, 2.939], [0.939, 8.108, 9.141], [4.267, 4.734, 0.685], [11.295, 7.347, 14.091], [0.045, 4.032, 5.45], [5.252, 1.316, 1.382], [6.878, 1.635, 12.636], [2.428, 6.285, 11.909], [12.951, 12.819, 9.651], [10.407, 7.508, 9.134], [13.119, 5.738, 11.246], [2.784, 1.654, 12.634], [9.869, 0.46, 0.214], [7.62, 2.416, 7.098], [5.797, 4.132, 3.585], [8.593, 1.472, 3.664], [1.924, 9.844, 4.597], [13.76, 9.2, 1.903], [7.486, 9.142, 7.986], [13.794, 7.509, 6.1], [2.38, 2.622, 3.219], [5.428, 4.609, 11.617], [0.512, 6.135, 0.375], [7.412, 5.611, 8.712], [1.762, 6.408, 3.402], [4.389, 0.291, 5.654], [11.165, 1.592, 6.286], [9.518, 5.14, 11.793], [14.047, 8.971, 12.364], [3.219, 9.871, 11.428], [10.689, 3.912, 8.664]], "Te": [[10.932, 11.034, 0.565], [5.257, 11.4, 3.865], [6.528, 7.882, 1.312], [9.151, 5.186, 5.185], [7.691, 12.722, 6.881], [3.819, 10.716, 7.796], [12.32, 10.46, 4.672], [2.26, 13.32, 9.872], [8.902, 9.288, 4.305], [9.58, 0.579, 10.166], [0.376, 13.945, 6.37], [12.169, 10.142, 7.375], [13.159, 1.317, 11.788], [0.525, 3.155, 9.168], [7.23, 12.066, 1.39], [3.135, 9.062, 0.875], [0.362, 12.376, 13.39], [1.404, 12.836, 3.004], [5.292, 1.079, 9.542], [6.277, 11.895, 10.874], [7.271, 8.126, 11.823], [5.255, 7.335, 5.31], [10.386, 10.793, 10.515], [3.996, 4.084, 6.641], [8.482, 4.426, 0.816], [4.275, 12.506, 13.811]]}}, "structure_relaxed_by_dft": {"cubic_cell_side_angstrom": 14.271, "positions_angstrom": {"Ge": [[7.49, 0.768, 8.528], [4.11, 3.043, 2.184], [2.737, 13.197, 5.522], [0.413, 6.875, 12.433], [6.692, 11.165, 8.301], [0.236, 5.955, 4.438], [8.799, 2.015, 13.23], [3.496, 0.495, 0.095], [8.985, 3.601, 3.18], [3.837, 1.739, 7.421], [1.786, 8.435, 2.756], [1.638, 4.724, 7.408], [11.058, 14.222, 1.033], [14.138, 2.952, 13.587], [1.19, 0.082, 11.802], [1.509, 10.184, 12.955], [10.288, 1.326, 4.306], [13.269, 7.001, 1.324], [6.856, 3.218, 10.848], [14.0, 12.213, 7.272], [5.884, 5.328, 1.823], [11.631, 5.413, 12.949], [8.842, 12.79, 11.432], [9.024, 9.046, 10.099], [1.637, 0.756, 1.65], [10.346, 12.046, 4.914], [7.03, 8.531, 4.06], [9.586, 10.857, 2.809], [1.693, 7.232, 7.138], [2.837, 8.159, 10.332], [8.565, 12.403, 13.929], [9.535, 3.361, 6.921], [3.659, 8.508, 6.086], [9.627, 5.651, 9.803], [1.541, 1.15, 8.142], [10.523, 11.888, 8.053], [3.987, 11.442, 1.824], [6.245, 6.588, 10.583]], "S": [[12.755, 5.712, 3.069], [11.94, 3.671, 14.219], [11.264, 13.775, 3.516], [4.747, 7.705, 9.258], [13.874, 1.128, 0.89], [11.08, 2.821, 2.877], [1.139, 8.495, 8.913], [4.151, 4.636, 0.589], [11.466, 7.267, 0.01], [0.402, 4.083, 5.579], [5.154, 1.249, 1.41], [6.614, 1.802, 12.685], [2.438, 6.4, 11.642], [12.278, 13.336, 8.243], [10.706, 7.604, 9.696], [13.17, 5.652, 11.327], [2.779, 1.585, 12.512], [8.686, 0.228, 0.645], [7.467, 2.717, 7.394], [5.415, 4.112, 3.662], [8.104, 1.661, 3.95], [2.646, 9.731, 4.369], [13.936, 8.991, 2.165], [8.093, 9.421, 8.074], [14.182, 7.66, 5.833], [2.069, 2.582, 2.9], [5.471, 4.909, 11.753], [0.71, 6.086, 0.231], [7.602, 5.897, 8.907], [2.153, 6.306, 3.303], [4.308, 0.687, 5.523], [10.874, 1.617, 6.43], [9.635, 4.974, 11.945], [14.003, 8.98, 12.279], [3.134, 10.129, 11.372], [10.783, 4.119, 8.64]], "Te": [[10.993, 11.422, 0.574], [6.267, 10.951, 4.576], [6.039, 7.934, 1.688], [9.185, 5.28, 5.184], [7.418, 13.153, 6.736], [4.189, 10.768, 7.458], [12.79, 10.938, 5.057], [1.884, 13.228, 9.569], [9.594, 8.352, 3.67], [9.52, 0.752, 10.205], [0.41, 0.361, 5.933], [11.82, 9.589, 7.258], [13.227, 1.314, 11.489], [0.489, 3.192, 9.352], [7.147, 11.488, 1.93], [3.1, 9.054, 0.535], [0.341, 12.47, 13.438], [1.672, 12.745, 2.907], [5.159, 1.143, 9.689], [6.459, 11.956, 10.743], [7.532, 8.287, 12.077], [5.816, 7.017, 5.747], [10.666, 10.952, 10.786], [4.173, 4.262, 7.137], [8.226, 4.48, 0.894], [4.363, 12.498, 13.627]]}}, "run_times": ["melt and quench on a learned NEP in LAMMPS, and an anneal on PET-MAD-S 1.6, 6 runs (100 atoms): 1,130 to 1,279 s each on 4 vCPUs (AMD EPYC).", "r²SCAN+rVV10 relaxation in VASP, 6 runs (100 atoms): 539 to 1,518 s each on 16 vCPUs (AMD EPYC, Intel Xeon).", "r²SCAN response to a field in VASP, 4 runs (100 atoms): 947 to 2,284 s each on 16 vCPUs (AMD EPYC, Intel Xeon).", "r²SCAN+rVV10 force constants in VASP, 4 runs (100 atoms): 481 to 673 s each on 16 vCPUs (AMD EPYC, Intel Xeon).", "r²SCAN+rVV10 elastic constants in VASP, 6 runs (100 atoms): 591 to 1,315 s each on 16 vCPUs (AMD EPYC, Intel Xeon).", "HSE06 levels in VASP, 4 runs (100 atoms): 121 to 412 s each on 16 vCPUs (AMD EPYC).", "r²SCAN optical spectrum in VASP, 4 runs (100 atoms): 338 to 1,409 s each on 16 vCPUs (AMD EPYC, Intel Xeon)."]}